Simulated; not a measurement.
{"formula": "TmAs", "space_group": "Fm-3m", "property": "relaxed structure and ground state", "method": {"name": "vdW-DF2", "program": "VASP 6.6.1", "in_general": "The crystal is relaxed with density functional theory in VASP, a plane-wave PAW code, using vdW-DF2, a nonlocal van der Waals functional, with spin. DFT starts from a learned potential's guess (PET-MAD or PET-OMat) where that lies near the starting structure, and from the starting structure too where the guess goes far. A few collinear magnetic orders are tried wherever a moment survives, and the relaxation keeps the starting symmetry unless such an order lowers it. All this is at 0 K, for perfectly ordered crystals, without zero-point energy, spin–orbit coupling or a Hubbard U. VASP gives the energies, forces and stresses, and our own optimiser moves the atoms and the cell, with the stress corrected for the finite cutoff.", "caveats": ["Holding 4f in the core can leave false steps in formation energy against La and Lu, which keep it in the valence. We haven't measured them in vdW-DF2. A frozen 4f shell overstates the lanthanides' contraction. In our r²SCAN tests against measured cells, insulators' volumes were typically 2% too large with Pr or Nd and 1 to 2% too small with Dy to Tm, against 0.5% too large with Y, La or Lu.", "Our PAW files hold the 4f electrons of Tm in the core, as those of a trivalent ion, so its 4f moments and levels are left out unless a method treats that shell by name."]}, "notes": ["Tm is calculated as trivalent, with its 4f electrons held in the core, so their moment and levels are left out.", "Holding 4f in the core can leave false steps in formation energy against La and Lu, which keep it in the valence. We haven't measured them in vdW-DF2. A frozen 4f shell overstates the lanthanides' contraction. In our r²SCAN tests against measured cells, insulators' volumes were typically 2% too large with Pr or Nd and 1 to 2% too small with Dy to Tm, against 0.5% too large with Y, La or Lu."], "values": {"volume_Å3_per_atom": 25.42, "density_g_per_cm3": 7.97, "formation_energy_eV_per_atom": -1.464, "band_gap_eV": 0.0, "magnetic_order_without_4f_moments": "none"}, "structure": {"cell": {"a": 5.88}, "sites": [["Tm", "4a", 0, 0, 0], ["As", "4b", 0.5, 0.5, 0.5]], "relaxed_in": "vdW-DF2", "starting_structure": "a measured one from the Crystallography Open Database", "before_relaxation": {"space_group": "Fm-3m", "cell": {"a": 5.711}, "sites": [["Tm", "4a", 0, 0, 0], ["As", "4b", 0.5, 0.5, 0.5]]}}, "measured": ["Measured at an unlisted temperature: a = 5.711 Å (Wyckoff, Crystal Structures, volume 1, 1963; COD 9008750). The relaxed volume is 9.1% larger."], "notes_on_the_results": {"notes": ["Relaxed TmAs: space group Fm-3m, 2 atoms in the primitive cell, 25.42 Å³ per atom, 7.97 g/cm³", "Neighbours: Tm has 6 As at 2.94 Å [TmAs₆ octahedron]. As has 6 Tm at 2.94 Å.", "Formation energy: −1.464 eV per atom, from hcp Tm (space group P6_3/mmc) and grey As (space group R-3m).", "Magnetism: no moments. No lower state came from starting with parallel spins. Tm's 4f moment is left out, since its 4f electrons are held in the core.", "Band gap (vdW-DF2): none, as the valence and conduction bands overlap, by at least 0.52 eV. The density of states at the Fermi level, averaged over about 0.1 eV, is 0.08 per eV per atom."]}, "run_times": {"this_calculation": ["VASP, vdW-DF2 single point, 3 runs (2 atoms, light settings): from 10 s (5×5×5 k-mesh, spin-polarised) to 19 s (9×9×9 k-mesh, spin-polarised) on 16 vCPUs (Intel Xeon), summing to 42 s.", "The learned potential PET-OMat, finite-difference Hessian to precondition DFT's relaxation, 2 runs (2 atoms): 7 to 9 s each on 4 vCPUs (AMD EPYC).", "VASP, vdW-DF2 relaxation, 2 runs (2 atoms, 3 steps): 32 s (1,024 k-points) and 46 s (13×13×13 k-mesh) on 16 vCPUs (Intel Xeon).", "VASP, vdW-DF2 single point with band energies (2 atoms, 1,024 k-points, bands at 353 k-points): 38 s on 16 vCPUs (AMD EPYC).", "Together these used 43 vCPU-minutes."]}}